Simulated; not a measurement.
{"molecule": "Hf(NMe2)2(OH)2", "what": "How bis(dimethylamido)dihydroxohafnium ionises, takes up an electron and breaks into ions, in the gas", "formula": "C4H14HfN2O2", "ligands": {"NMe2": "dimethylamido", "OH": "hydroxo"}, "about": "Each species is calculated as one molecule in vacuum, in its lowest form found. Molecules are chosen to fill series, and some have never been made.", "series": ["The ions of M(NMe2)2(OH)2, in the gas", "The ions of Hf(OH)2X2, in the gas", "The ions of Hf(NMe2)2X2, in the gas", "The ions of Hf(NMe2)ₙ(OH)2, in the gas", "The ions of Hf(NMe2)₄₋ₙ(OH)ₙ, in the gas", "The ions of Hf(NMe2)2(OH)ₙ, in the gas", "Ions by the loss of NMe2 from M(NMe2)2(OH)2, in the gas", "Ions by the loss of X from Hf(OH)2X2, in the gas", "Ions by the loss of NMe2 from Hf(NMe2)2X2, in the gas", "Ions by the loss of NMe2 from Hf(NMe2)₄₋ₙ(OH)ₙ, in the gas", "Ions by the loss of NMe2 from Hf(NMe2)2(OH)ₙ, in the gas", "Ions by the loss of OH from M(NMe2)2(OH)2, in the gas", "Ions by the loss of OH from Hf(OH)2X2, in the gas", "Ions by the loss of X from Hf(NMe2)2X2, in the gas", "Ions by the loss of OH from Hf(NMe2)ₙ(OH)2, in the gas", "Ions by the loss of OH from Hf(NMe2)₄₋ₙ(OH)ₙ, in the gas"], "method": {"program": "PySCF 2.15.1, with density fitting. Our own code converges most of its orbitals, by direct minimisation, moves the atoms, and does some of its sums in a faster order.", "structures": "Relaxed in ωB97X-D3(BJ) and def2-TZVP (def2-SVP on C and H past 12 atoms), with core potentials beyond Kr, and with diffuse s and p functions for an anion. Differences of its forces gave the harmonic vibrations. Hirshfeld's charges and spins rest on spherical, spin-restricted Hartree–Fock atoms in their ground configurations, with fractional fillings.", "search": "A neutral's shapes, conformers and spins were searched with the learned potential OrbMol-v2, and then with DFT. Each ion was relaxed in its likely spins, first in def2-SVP, from the neutral's structure, from forms that the potential proposed and, with up to 8 atoms, from stretched and bent ones. NMe2⁺ also started with a hydrogen moved on to the radical's N, O or S. An ion is given in the lowest form that any start reached, even if its bonds changed. Other isomers weren't searched for, and may lie lower.", "energies": "Differences of single points on those structures, with all electrons and scalar relativity (X2C), in x2c-TZVPPall with diffuse s, p and d functions (on H, x2c-TZVPall with a diffuse s). Each electronic state is the lowest found in ωB97X-D3(BJ), and the other methods start from it. Open shells are unrestricted, and so is a singlet where that was found to lower it. The main method is ωB97M-V, whose VV10 term is added after convergence, and B2GP-PLYP is a double hybrid. Each species has the spin that is lowest in ωB97M-V, unless all three other functionals put another lower. PBE0, and r²SCAN more so, tend to spread a hole or an extra electron too widely, which makes such ions too stable. An anion counts only if it holds its electron, in ωB97M-V and at its own structure, since the energy of one that doesn't depends on the basis.", "shared_terms": "Every method's value includes the same spin–orbit shift, from two-component X2C with Boettger's screening, in a split-valence basis, with 30% exact and 70% non-collinear Slater exchange, whose spin part is scaled where a transition metal's spin would otherwise change. In tests that scaling itself lowered a state by up to 0.14 eV (2% of an ionisation energy), and which states had it isn't recorded. The shift can also miss much of a degenerate level's lowering, which matters most in small radicals of heavy metals. Adiabatic values and thresholds are for 0 K, with the same unscaled zero-point energies. Vertical ones have none. An affinity is positive where the anion lies below the neutral.", "neutrals_whose_search_was_refined_in_PBE0-D3(BJ)_in_dft": ["Hf(NMe2)2(OH)2", "Hf(NMe2)(OH)2", "NMe2", "Hf(NMe2)2(OH)", "OH"]}, "checks_against_measurements": ["On 24 measured vertical ionisation energies of transition metals' compounds (d⁰ and d¹⁰ halides and oxides, metallocenes and two carbonyls), ωB97M-V is off by a mean of 0.22 eV (2.3%), which passes the limit of 5% that was set beforehand, as do its trends. It had no case like this one, so this counts as unchecked.", "On 23 measured adiabatic ionisation energies of transition metals' compounds (small oxides, carbonyls, Cp compounds and three monofluorides), ωB97M-V is off by a mean of 0.22 eV (2.9%), which passes the limit of 5% that was set beforehand, as do its trends. It had no case like this one, so this counts as unchecked.", "On 16 measured thresholds of dissociative ionisation (of halomethanes, three hydrides and three carbonyls), ωB97M-V is off by a mean of 0.25 eV (2.1%), which passes the limit of 3% that was set beforehand, as do its trends. It had no case like this one, so this counts as unchecked.", "Vertical affinities and the other thresholds have no check of their own."], "check_of_the_search": "120 of these molecules, of up to 25 atoms, were drawn at random and calculated again from other starts, with twice the search. Of 63 main-group ones, 59 kept their ionisation energies and adiabatic affinity within 0.05 eV (about 0.5% of an ionisation energy), and in 1 a value changed by over 0.2 eV or only one search found the ion. Of 57 with a transition metal, 54 kept their ionisation energies and adiabatic affinity within 0.05 eV (about 0.5% of an ionisation energy), and in none a value changed by over 0.2 eV or only one search found the ion.", "check_in_a_second_code": "Psi4 1.11 repeated ωB97M-V's single points for 56 small molecules drawn at random, from its own first guess and with no search for the electronic state. Of 99 adiabatic ionisation energies and affinities, 88 agree within 0.02 eV (about 0.2% of an ionisation energy, or 1% of an affinity), and 9 differ by over 0.1 eV. In 8 of those Psi4's total energies are the higher, as they would be if it stopped in a higher state. The median difference is 0.3 meV. ", "ionisation": {"vertical_ionisation_energy": {"eV": {"ωB97M-V": 7.72, "PBE0-D3(BJ)": 7.31, "r²SCAN-D4": 7.07, "B2GP-PLYP-D3(BJ)": 7.56}, "agreement": "They agree on its sign, and span 0.65 eV (8% of ωB97M-V's).", "of_which_eV": {"spin–orbit": 0.0}}, "adiabatic_ionisation_energy": {"eV": {"ωB97M-V": 7.13, "PBE0-D3(BJ)": 6.86, "r²SCAN-D4": 6.69, "B2GP-PLYP-D3(BJ)": 7.08}, "agreement": "They agree on its sign, and span 0.44 eV (6% of ωB97M-V's).", "of_which_eV": {"zero-point": 0.02, "spin–orbit": 0.0}}, "the_ion's_relaxation_from_the_neutral's_structure_in_ωB97M-V_eV": -0.61, "the_orbital_that_is_emptied_in_ωB97M-V": {"percent_on": {"N 2p": 74, "H 1s": 18}, "rms_radius_Å": 2.3, "without_that_electron_it_is_a": "doublet"}}, "attachment": {"notes": ["At the neutral's structure, Hf(NMe2)2(OH)2⁻ isn't bound in these calculations, so no vertical affinity is given.", "No form of Hf(NMe2)2(OH)2⁻ was found that holds its electron and lies less than 1 eV above Hf(NMe2)2(OH)2, in ωB97X-D3(BJ) and without zero-point energy."]}, "breaking": {"a_threshold_is": "The least energy that an electron has to bring, for two parts at rest in their lowest forms. An ion can appear later than that, since no barrier or rate of breaking is calculated, and attachment happens only at the molecule's resonances, which aren't calculated either. A negative threshold means that the step gives out energy. To break a bond into neutrals or an ion pair, an electron usually has to excite the molecule first, which can take several eV more than the energy given. Only the breaks that are listed were calculated, and another, such as one within a ligand or the loss of H2 or HX, may need less.", "breaks": [{"parts": [{"species": "Hf(NMe2)(OH)2", "name": "(dimethylamido)dihydroxohafnium", "spins": {"Hf(NMe2)(OH)2": "doublet", "Hf(NMe2)(OH)2⁺": "singlet", "Hf(NMe2)(OH)2⁻": "singlet"}, "in_ωB97M-V_eV": {"adiabatic ionisation energy": 5.93, "adiabatic electron affinity": 0.34}}, {"species": "NMe2", "name": "dimethylaminyl radical", "spins": {"NMe2": "doublet", "NMe2⁺": "singlet", "NMe2⁻": "singlet"}, "in_ωB97M-V_eV": {"adiabatic ionisation energy, to NMe2⁺ (rearranged)": 5.76, "adiabatic electron affinity": 0.47}, "notes": ["NMe2⁺ has 1 stretched or broken C–H bond (1.97 Å) and 1 new N–H contact at a bonding distance (1.02 Å).", "In the search's def2-SVP, the lowest form with the neutral's bonds is a triplet 3.2 eV higher, which may not be a minimum."]}], "thresholds": [{"bond dissociation energy at 0 K": "Hf(NMe2)2(OH)2 → Hf(NMe2)(OH)2 + NMe2", "eV": {"ωB97M-V": 3.98, "PBE0-D3(BJ)": 3.8, "r²SCAN-D4": 3.69, "B2GP-PLYP-D3(BJ)": 4.03}, "agreement": "They agree on its sign, and span 0.34 eV (9% of ωB97M-V's).", "of_which_eV": {"zero-point": -0.09, "spin–orbit": 0.06}}, {"dissociative ionisation": "e⁻ + Hf(NMe2)2(OH)2 → Hf(NMe2)(OH)2⁺ + NMe2 + 2 e⁻", "eV": {"ωB97M-V": 9.92, "PBE0-D3(BJ)": 9.77, "r²SCAN-D4": 9.71, "B2GP-PLYP-D3(BJ)": 9.97}, "agreement": "They agree on its sign, and span 0.26 eV (3% of ωB97M-V's).", "of_which_eV": {"zero-point": -0.04, "spin–orbit": 0.02}, "dissociation_energy_of_Hf(NMe2)2(OH)2⁺_into_these_in_ωB97M-V_eV": 2.78}, {"dissociative ionisation": "e⁻ + Hf(NMe2)2(OH)2 → Hf(NMe2)(OH)2 + NMe2⁺ (rearranged) + 2 e⁻", "eV": {"ωB97M-V": 9.74, "PBE0-D3(BJ)": 9.69, "r²SCAN-D4": 9.68, "B2GP-PLYP-D3(BJ)": 9.77}, "agreement": "They agree on its sign, and span 0.09 eV (1% of ωB97M-V's).", "of_which_eV": {"zero-point": 0.05, "spin–orbit": 0.06}, "dissociation_energy_of_Hf(NMe2)2(OH)2⁺_into_these_in_ωB97M-V_eV": 2.6}, {"dissociative attachment": "e⁻ + Hf(NMe2)2(OH)2 → Hf(NMe2)(OH)2⁻ + NMe2", "eV": {"ωB97M-V": 3.64, "PBE0-D3(BJ)": 3.48, "r²SCAN-D4": 3.44, "B2GP-PLYP-D3(BJ)": 3.66}, "agreement": "They agree on its sign, and span 0.22 eV (6% of ωB97M-V's).", "of_which_eV": {"zero-point": -0.16, "spin–orbit": 0.07}}, {"dissociative attachment": "e⁻ + Hf(NMe2)2(OH)2 → Hf(NMe2)(OH)2 + NMe2⁻", "eV": {"ωB97M-V": 3.52, "PBE0-D3(BJ)": 3.4, "r²SCAN-D4": 3.29, "B2GP-PLYP-D3(BJ)": 3.57}, "agreement": "They agree on its sign, and span 0.28 eV (8% of ωB97M-V's).", "of_which_eV": {"zero-point": -0.17, "spin–orbit": 0.06}}, {"ion pair": "e⁻ + Hf(NMe2)2(OH)2 → Hf(NMe2)(OH)2⁻ + NMe2⁺ (rearranged) + e⁻", "eV": {"ωB97M-V": 9.4, "PBE0-D3(BJ)": 9.37, "r²SCAN-D4": 9.43, "B2GP-PLYP-D3(BJ)": 9.39}, "agreement": "They agree on its sign, and span 0.06 eV (1% of ωB97M-V's).", "of_which_eV": {"zero-point": -0.01, "spin–orbit": 0.07}}]}, {"parts": [{"species": "Hf(NMe2)2(OH)", "name": "bis(dimethylamido)(hydroxo)hafnium", "spins": {"Hf(NMe2)2(OH)": "doublet", "Hf(NMe2)2(OH)⁺": "singlet", "Hf(NMe2)2(OH)⁻": "singlet"}, "in_ωB97M-V_eV": {"adiabatic ionisation energy": 5.55, "adiabatic electron affinity": 0.26}}, {"species": "OH", "name": "hydroxyl radical", "spins": {"OH": "doublet", "OH⁺": "triplet", "OH⁻": "singlet"}, "in_ωB97M-V_eV": {"adiabatic ionisation energy": 12.98, "adiabatic electron affinity": 1.7}}], "thresholds": [{"bond dissociation energy at 0 K": "Hf(NMe2)2(OH)2 → Hf(NMe2)2(OH) + OH", "eV": {"ωB97M-V": 5.76, "PBE0-D3(BJ)": 5.52, "r²SCAN-D4": 5.54, "B2GP-PLYP-D3(BJ)": 5.74}, "agreement": "They agree on its sign, and span 0.24 eV (4% of ωB97M-V's).", "of_which_eV": {"zero-point": -0.1, "spin–orbit": 0.05}}, {"dissociative ionisation": "e⁻ + Hf(NMe2)2(OH)2 → Hf(NMe2)2(OH)⁺ + OH + 2 e⁻", "eV": {"ωB97M-V": 11.31, "PBE0-D3(BJ)": 11.1, "r²SCAN-D4": 11.14, "B2GP-PLYP-D3(BJ)": 11.26}, "agreement": "They agree on its sign, and span 0.21 eV (2% of ωB97M-V's).", "of_which_eV": {"zero-point": -0.04, "spin–orbit": 0.01}, "dissociation_energy_of_Hf(NMe2)2(OH)2⁺_into_these_in_ωB97M-V_eV": 4.18}, {"dissociative ionisation": "e⁻ + Hf(NMe2)2(OH)2 → Hf(NMe2)2(OH) + OH⁺ + 2 e⁻", "eV": {"ωB97M-V": 18.74, "PBE0-D3(BJ)": 18.48, "r²SCAN-D4": 18.54, "B2GP-PLYP-D3(BJ)": 18.67}, "agreement": "They agree on its sign, and span 0.26 eV (1% of ωB97M-V's).", "of_which_eV": {"zero-point": -0.14, "spin–orbit": 0.05}, "dissociation_energy_of_Hf(NMe2)2(OH)2⁺_into_these_in_ωB97M-V_eV": 11.6}, {"dissociative attachment": "e⁻ + Hf(NMe2)2(OH)2 → Hf(NMe2)2(OH)⁻ + OH", "eV": {"ωB97M-V": 5.5, "PBE0-D3(BJ)": 5.3, "r²SCAN-D4": 5.36, "B2GP-PLYP-D3(BJ)": 5.45}, "agreement": "They agree on its sign, and span 0.20 eV (4% of ωB97M-V's).", "of_which_eV": {"zero-point": -0.16, "spin–orbit": 0.05}}, {"dissociative attachment": "e⁻ + Hf(NMe2)2(OH)2 → Hf(NMe2)2(OH) + OH⁻", "eV": {"ωB97M-V": 4.06, "PBE0-D3(BJ)": 3.95, "r²SCAN-D4": 3.93, "B2GP-PLYP-D3(BJ)": 4.0}, "agreement": "They agree on its sign, and span 0.13 eV (3% of ωB97M-V's).", "of_which_eV": {"zero-point": -0.1, "spin–orbit": 0.05}}, {"ion pair": "e⁻ + Hf(NMe2)2(OH)2 → Hf(NMe2)2(OH)⁺ + OH⁻ + e⁻", "eV": {"ωB97M-V": 9.61, "PBE0-D3(BJ)": 9.52, "r²SCAN-D4": 9.52, "B2GP-PLYP-D3(BJ)": 9.52}, "agreement": "They agree on its sign, and span 0.09 eV (1% of ωB97M-V's).", "of_which_eV": {"zero-point": -0.03, "spin–orbit": 0.01}}]}], "notes": ["In ωB97M-V the lowest dissociative ionisation here is e⁻ + Hf(NMe2)2(OH)2 → Hf(NMe2)(OH)2 + NMe2⁺ (rearranged) + 2 e⁻, at 9.74 eV. It's the lowest in the other methods too.", "Of the thresholds given, the lowest whose ion keeps its own bonds is e⁻ + Hf(NMe2)2(OH)2 → Hf(NMe2)(OH)2⁺ + NMe2 + 2 e⁻, at 9.92 eV.", "In ωB97M-V the lowest dissociative attachment here is e⁻ + Hf(NMe2)2(OH)2 → Hf(NMe2)(OH)2 + NMe2⁻, at 3.52 eV. It's the lowest in the other methods too."]}, "structures": [{"species": "Hf(NMe2)2(OH)2", "spin": "singlet", "in_ωB97X-D3(BJ)": {"parts": [{"part": "Hf", "count": 1, "Hirshfeld_charge_e": 0.8}, {"part": "NMe2", "count": 2, "distances_Å": {"Hf–N": 2.044}, "Hirshfeld_charge_e": -0.17}, {"part": "OH", "count": 2, "distances_Å": {"Hf–O": 1.948}, "Hirshfeld_charge_e": -0.23}], "angles_degrees": {"N–Hf–N": [105], "N–Hf–O": [105, 114], "O–Hf–O": [113]}, "zero_point_energy_eV": 5.114, "atoms_Å": "Hf 0.000 0.000 0.000; C -1.670 -2.228 -1.455; N -0.417 -1.517 -1.305; C 0.606 -1.979 -2.222; H -2.095 -2.109 -2.471; H -1.546 -3.316 -1.279; H -2.413 -1.856 -0.732; H 0.833 -3.055 -2.078; H 1.547 -1.424 -2.066; H 0.310 -1.841 -3.281; C 2.972 0.436 0.949; N 1.834 -0.443 0.782; C 2.081 -1.789 1.265; H 3.861 0.060 0.404; H 2.741 1.440 0.561; H 3.262 0.541 2.013; H 1.195 -2.427 1.108; H 2.317 -1.806 2.348; H 2.928 -2.268 0.733; O -1.438 -0.041 1.313; H -1.861 0.030 2.166; O 0.213 1.736 -0.859; H 0.091 2.412 -1.521"}}, {"species": "Hf(NMe2)2(OH)2⁺", "spin": "doublet", "⟨S²⟩_in_ωB97M-V": 0.77, "starts_relaxed": {"by the learned potential": 36, "by DFT": 2}, "in_ωB97X-D3(BJ)": {"parts": [{"part": "Hf", "count": 1, "Hirshfeld_charge_e": 0.9, "Hirshfeld_spin": -0.04}, {"part": "NMe2", "count": 1, "distances_Å": {"Hf–N": 2.176}, "Hirshfeld_charge_e": 0.38, "Hirshfeld_spin": 0.83}, {"part": "NMe2", "count": 1, "distances_Å": {"Hf–N": 2.013}, "Hirshfeld_charge_e": 0.06, "Hirshfeld_spin": 0.21}, {"part": "OH", "count": 2, "distances_Å": {"Hf–O": 1.915}, "Hirshfeld_charge_e": -0.17, "Hirshfeld_spin": 0.0}], "angles_degrees": {"N–Hf–N": [91], "N–Hf–O": [106, 111], "O–Hf–O": [126]}, "zero_point_energy_eV": 5.137, "atoms_Å": "Hf 0.000 0.000 0.000; C -1.031 -2.628 -1.484; N -0.008 -1.607 -1.467; C 0.914 -1.634 -2.579; H -0.561 -3.628 -1.488; H -1.687 -2.538 -0.609; H -1.630 -2.542 -2.409; H 1.654 -0.828 -2.493; H 0.358 -1.529 -3.528; H 1.435 -2.608 -2.609; C -2.667 1.048 -1.082; N -1.212 1.102 -1.170; C -0.727 2.048 -2.167; H -2.983 0.333 -0.307; H -3.105 0.737 -2.046; H -3.081 2.038 -0.824; H 0.374 2.064 -2.186; H -1.091 1.776 -3.174; H -1.081 3.070 -1.945; O 1.781 0.702 0.001; H 2.643 1.044 0.243; O -0.942 -0.675 1.524; H -1.229 -0.914 2.407"}}], "run_times": ["ωB97X-D3(BJ) relaxations of a neutral species, with its vibrations, and its single points in four functionals and with spin–orbit coupling, and its ions at that structure, its Hartree–Fock orbitals and its dipole in small fields, in PySCF (23 atoms): 1,150 s on 16 vCPUs (AMD EPYC).", "search over the ions' shapes, conformers and spins, with the learned potential OrbMol-v2, 4 runs (9 to 23 atoms): 78 to 197 s each on 4 vCPUs (AMD EPYC, Intel Xeon).", "ωB97X-D3(BJ) relaxations of a cation, with its vibrations, and its single points in four functionals and with spin–orbit coupling, in PySCF (23 atoms): 1,744 s on 16 vCPUs (AMD EPYC).", "ωB97X-D3(BJ) relaxations of an anion, in PySCF (23 atoms): 1,440 s on 16 vCPUs (AMD EPYC).", "ωB97X-D3(BJ) relaxations of a neutral species, with its vibrations, and its single points in four functionals and with spin–orbit coupling, and its ions at that structure, its Hartree–Fock orbitals and its dipole in small fields, in PySCF, 2 runs (14 to 21 atoms): 718 to 1,857 s each on 8 vCPUs (AMD EPYC, Intel Xeon).", "ωB97X-D3(BJ) relaxations of a cation, with its vibrations, and its single points in four functionals and with spin–orbit coupling, in PySCF, 2 runs (14 to 21 atoms): 643 to 2,022 s each on 8 vCPUs (AMD EPYC).", "ωB97X-D3(BJ) relaxations of an anion, with its vibrations, and its single points in four functionals and with spin–orbit coupling, in PySCF, 2 runs (14 to 21 atoms): 926 to 2,561 s each on 8 vCPUs (AMD EPYC).", "ωB97X-D3(BJ) relaxations of a neutral species, with its vibrations, and its single points in four functionals and with spin–orbit coupling, and its ions at that structure, its Hartree–Fock orbitals and its dipole in small fields, in PySCF, 2 runs (2 to 9 atoms): 21 to 333 s each on 4 vCPUs (AMD EPYC).", "ωB97X-D3(BJ) relaxations of a cation, with its vibrations, and its single points in four functionals and with spin–orbit coupling, in PySCF, 2 runs (2 to 9 atoms): 16 to 185 s each on 4 vCPUs (AMD EPYC, Intel Xeon).", "ωB97X-D3(BJ) relaxations of an anion, with its vibrations, and its single points in four functionals and with spin–orbit coupling, in PySCF, 2 runs (2 to 9 atoms): 16 to 236 s each on 4 vCPUs (AMD EPYC)."]}